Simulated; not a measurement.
{"formula": "SrHoIO6", "space_group": "P-31c", "property": "relaxed structure and formation energy", "method": {"name": "r²SCAN", "program": "our DFT code", "known_error": "On compounds of trivalent lanthanides with 4f in the core in our tests, it missed measured volumes by 1.5% and five formation enthalpies by 0.1 eV per atom on average. Its competing phases and elements may have used any of our builds. Put on one zero, their energies agreed within 0.13 meV per atom in nine of ten, but about one magnetic run in fifty ended in another state."}, "notes": ["A learned potential took the relaxation's first steps, and DFT finished it. No distortion of lower symmetry was looked for, except any that an order of spins or orbitals brings, so the crystal may be unstable against one.", "The values with spin–orbit coupling rest on a further run, with no atom moved. All the others leave it out. In our tests on six compounds, our DFT code and VASP differed by 0.01 eV per atom on average in the coupling's effect on the formation energy.", "The hull is built from a list of measured and predicted phases of these elements, in the same method. Most of those were relaxed by a learned potential and then loosely by DFT, which in a few left the potential's cell as it was.", "Our list of phases has no other structure of this formula, so none was compared.", "Ho is calculated as trivalent, with its 4f electrons held in the core, so their moment and levels are left out. Its PAW file is pslibrary's, regenerated with an added f projector that was set by agreement with VASP.", "Holding 4f in the core leaves false steps in formation energy from one lanthanide to the next. In our tests against measurement, and relative to La₂O₃, the sesquioxides in plain r²SCAN are bound too weakly by 0.4 eV for each Pr, 0.25 for Nd and 0.1 for Sm, and too strongly by up to 0.1 for Tb to Er and 0.2 for Tm. Gd's and Lu's, with 4f in the valence, are 0.15 and 0.2 too weak on that scale. The steps are smaller in alloys. The energy above the hull mostly cancels these steps. A frozen 4f shell overstates the lanthanides' contraction. In our r²SCAN tests against measured cells, insulators' volumes were typically 2% too large with Pr or Nd and 1 to 2% too small with Dy to Tm, against 0.5% too large with Y, La or Lu.", "The gap in r²SCAN is usually too narrow, but the 4f levels that are left out, above all Pr's and Tb's, can really lie inside a wide gap, and make the real one narrower still.", "Its values with spin–orbit coupling are our DFT code's without it, plus the changes that VASP finds in r²SCAN, since our DFT code can't add it with our PAW files that hold 4f electrons in the core."], "structure": {"cell": {"a": 5.584, "c": 10.147}, "sites": [["Sr", "2b", 0, 0, 0], ["Ho", "2c", "1/3", "2/3", 0.25], ["I", "2d", "2/3", "1/3", 0.25], ["O", "12i", 0.0485, 0.3962, 0.6446]], "relaxed_in": "r²SCAN", "before_relaxation": {"source": "a calculated one from the Alexandria database", "space_group": "P-31c", "cell": {"a": 5.632, "c": 10.319}, "sites": [["Sr", "2b", 0, 0, 0], ["Ho", "2c", "1/3", "2/3", 0.25], ["I", "2d", "2/3", "1/3", 0.25], ["O", "12i", 0.047, 0.3953, 0.645]]}}, "values": {"formation_energy_eV_per_atom": -2.099, "energy_above_hull_meV_per_atom": 0, "band_gap_eV": 3.35, "gap_is_direct": false, "least_direct_gap_eV": 3.47, "density_g_per_cm3": 5.76, "volume_Å3_per_atom": 15.22, "magnetic_order_without_4f_moments": "none", "formation_energy_with_spin_orbit_eV_per_atom": -2.088, "band_gap_with_spin_orbit_eV": 3.35, "least_direct_gap_with_spin_orbit_eV": 3.46, "dimensions_of_bonding": 3, "is_polar": false, "nearest_neighbours_Å": {"I–O": 1.88, "Ho–O": 2.25, "Sr–O": 2.55}, "neighbours": {"Sr": "6 O at 2.55 Å [SrO₆ octahedron]", "Ho": "6 O at 2.25 Å", "I": "6 O at 1.88 Å [IO₆ octahedron]", "O": "1 I at 1.88 Å, 1 Ho at 2.25 Å and 1 Sr at 2.55 Å"}, "lowest_mixture_of_other_formulas": [{"formula": "SrHo5IO12", "space_group": "P1", "share_of_atoms": 0.422, "formation_energy_eV_per_atom": -3.085, "structure_is_from": "our own calculations"}, {"formula": "Sr(IO3)2", "space_group": "P-1", "share_of_atoms": 0.3, "formation_energy_eV_per_atom": -1.135}, {"formula": "Sr5I2O12", "space_group": "Pnma", "share_of_atoms": 0.211, "formation_energy_eV_per_atom": -2.079, "structure_is_by_analogy": true}, {"formula": "O2", "space_group": "C2/m", "share_of_atoms": 0.067, "formation_energy_eV_per_atom": -0.028, "structure_is_from": "the Materials Project"}], "energy_above_that_mixture_meV_per_atom": -15}, "notes_on_the_results": {"notes": ["Through its 6 O, Sr shares corners with 6 Ho and 6 I. Through its 6 O, Ho shares edges with 3 I, and corners with 6 Sr. Through its 6 O, I shares edges with 3 Ho, and corners with 6 Sr.", "The formation energy is relative to fcc Sr (ferromagnetic in r²SCAN, unlike the real metal; the moments lower that metal by about 8 meV per Sr atom), hcp Ho (taken without spin, though weak 5d moments would lower that metal by about 20 meV per atom in r²SCAN with 4f frozen), solid I₂ and O₂ molecules.", "The relaxed crystal is itself among the listed phases, one from Alexandria.", "No moments survive from a start with parallel spins.", "The band gap is indirect, from M to Γ. The least direct gap lies at Γ.", "In VASP's r²SCAN, the gap with spin–orbit coupling is 3.33 eV, against 3.33 eV without it."]}, "run_times": {"relaxation_and_ground_state": ["The learned potential PET-OMat, first guess at the structure, which DFT may not use (18 atoms): 12 s on 4 vCPUs (Intel Xeon).", "Our DFT code, r²SCAN single point, 2 runs (18 atoms): 20 s (196 k-points) and 27 s (48 k-points, spin-polarised) on 4 vCPUs (Intel Xeon).", "Our DFT code, r²SCAN relaxation (18 atoms, 48 k-points, 6 steps): 38 s on 4 vCPUs (Intel Xeon).", "Our DFT code, r²SCAN single point with band energies, 2 runs (18 atoms, 48 k-points): 19 s (bands at 36 k-points) and 20 s (bands at 9 k-points) on 4 vCPUs (Intel Xeon)."]}}